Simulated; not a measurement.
{"formula": "TlFeSe2", "space_group": "C2/m", "property": "magnetic ordering temperature, exchange couplings and magnons", "method": {"name": "r²SCAN linear response, with a classical Monte Carlo", "program": "The DFT code and UppASD 6.0.2"}, "notes": ["The spins are turned slightly, with all the electrons free to relax, and the energy is mapped on E = −Σ J e·e over pairs of unit vectors, so a positive J favours parallel spins.", "The magnons are from linear spin-wave theory without anisotropy.", "The Curie–Weiss temperature is much rougher than an ordering temperature, and can have the wrong sign where couplings compete.", "A coupling's neighbours are the number of such pairs that an atom of its first site has, on average.", "With the same couplings, quantum spins S would have mean-field and Curie–Weiss temperatures (S + 1)/S times as large as these classical ones.", "The values leave out spin–orbit coupling.", "The remaining notes are on the crystal's structure and ground state.", "r²SCAN's large moments can open a gap in a chalcogenide or pnictide of Fe, Co or Ni that is really a metal, as FeSe is, though a real gap may also be over twice as wide.", "r²SCAN+rVV10 can choose the wrong magnetic order, or give one to a crystal that really has none."], "caution": "Some of these results are doubtful; see the notes after them.", "structure": {"cell": {"a": 12.041, "b": 5.539, "c": 7.12, "beta": 119.16}, "sites": [["Tl", "4i", 0.1744, 0, 0.632], ["Fe", "4g", 0, 0.2486, 0], ["Se", "4i", 0.1771, 0, 0.0895], ["Se", "4i", 0.4592, 0, 0.7075]], "relaxed_in": "r²SCAN+rVV10", "starting_structure": "a measured one from the Crystallography Open Database"}, "values": {"neel_temperature_K": null, "mean_field_temperature_K": 1860, "curie_weiss_temperature_K": -2230, "model_keeps_the_order": true, "magnon_bandwidth_meV": 227, "fastest_magnon_speed_km_per_s": 93, "slowest_magnon_speed_km_per_s": 7.3, "mean_spins_with_what_they_induce_μB": {"Fe": 3.97}, "chief_couplings": [{"pair": "Fe–Fe", "distance_Å": 2.75, "neighbours": 1, "spins": "opposed", "J_meV": -256.8}, {"pair": "Fe–Fe", "distance_Å": 2.78, "neighbours": 1, "spins": "opposed", "J_meV": -248.4}, {"pair": "Fe–Fe", "distance_Å": 5.54, "neighbours": 2, "spins": "parallel", "J_meV": -17.2}, {"pair": "Fe–Fe", "distance_Å": 6.72, "neighbours": 2, "spins": "opposed", "J_meV": -5.8}, {"pair": "Fe–Fe", "distance_Å": 7.12, "neighbours": 2, "spins": "opposed", "J_meV": -2.3}]}, "measured": ["The measured magnetic order is antiferromagnetic, collinear, by magnetic susceptibility, on a single crystal (Seidov et al., Physical Review B, 2001).", "The measured Néel temperature is 290 K, by magnetic susceptibility, on a single crystal (Seidov et al., Physical Review B, 2001).", "A real order can be non-collinear, or repeat over a longer distance than any of the few arrangements that are calculated."], "ground_state": {"method": "r²SCAN+rVV10", "program": "dft", "energy_above_hull_meV_per_atom": 0, "magnetic_order": "antiferromagnetic"}, "notes_on_the_results": {"notes": ["In this calculation it is an insulator.", "All of one atom's couplings add up to: Fe +481 meV. In such a sum each counts as positive where it favours this order. The model fades them out between 7 and 14 Å, and each sum is of the faded ones, though the chief couplings are given whole. In the model, parallel spins lie 528 meV per spin above this order, with the structure held.", "In the model this order is stable against every small turn, so no spiral, canting or other order lies lower.", "In a classical Monte Carlo (UppASD) it orders at 274 K, against 1860 K in mean field. Its couplings of over a twentieth of the strongest join the spins only into chains. The Monte Carlo's figure then rests on what little holds the order together, and on the shape of the sample that was simulated, so it isn't given as a value. Whether and where the real crystal orders would also depend on quantum fluctuations and on the anisotropy, which is left out.", "The response is on a k-mesh of 54 points, with a smearing of 0.05 eV.", "For Cr, Mn, Fe and Ni, r²SCAN's couplings are usually too strong (judging by Alaei et al., arXiv:2504.15764). Classical spins order too low, which partly hides that in the temperature."]}, "run_times": {"this_property": ["r²SCAN single point (16 atoms, 50 k-points, spin-polarised, light settings): 9 s on 16 vCPUs (AMD EPYC).", "r²SCAN single point with exchange couplings (16 atoms, 54 k-points, spin-polarised): 5.7 min on 16 vCPUs (Intel Xeon).", "UppASD, classical Heisenberg Monte Carlo temperature scan with the model's ground state and spin waves (4 spins and 228 couplings per cell, supercells of some thousands of spins): 2.4 min on 2 vCPUs (AMD EPYC).", "Together these used 98 vCPU-minutes."]}}